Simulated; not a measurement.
{"formula": "Ba4P2O", "space_group": "Cmce", "property": "large polarons", "method": {"name": "r²SCAN+rVV10, by Fröhlich's model and Feynman's solution of it, from the band masses, the Born charges and the vibrations at Γ, with the response to a field in r²SCAN", "program": "dft", "known_error": "In our tests on six simple semiconductors and halides, the electrons' coupling lay within 20% of the value that follows from measurements in five (listed by Devreese, arXiv:cond-mat/0004497) and was half of it in CuCl (whose measured phonon we took from memory), and holes, edges of d or f bands and compounds of Pb, Bi or Po weren't tested."}, "notes": ["Masses are in electron masses, at the polar phonons' energy from each band edge, and α is the Fröhlich coupling. The model leaves out short-range forces, which can trap a carrier whatever its α.", "Here k is in the reciprocal vectors of the cell that is given.", "The remaining notes are on the crystal's structure and ground state.", "The gap in r²SCAN+rVV10 is typically 20 to 30% too narrow, by our tests."], "caution": "Some of these results are doubtful; see the notes after them.", "values": {"electron_frohlich_coupling": null, "electron_polaron_binding_meV": null, "electron_polaron_mass_m_e": null, "hole_frohlich_coupling": null, "hole_polaron_binding_meV": null, "hole_polaron_mass_m_e": null, "mean_longitudinal_polar_phonon_meV": null}, "structure": {"cell": {"a": 7.13, "b": 16.552, "c": 7.447}, "sites": [["Ba", "8e", 0.25, 0.0178, 0.25], ["Ba", "8f", 0, 0.1763, 0.9414], ["P", "8f", 0, 0.1351, 0.5214], ["O", "4a", 0, 0, 0]], "relaxed_in": "r²SCAN+rVV10", "starting_structure": "a calculated one from the Materials Project"}, "ground_state": {"method": "r²SCAN+rVV10", "program": "dft", "energy_above_hull_meV_per_atom": 0, "magnetic_order": "none"}, "notes_on_the_results": {"notes": ["A vibration at Γ is too near zero to tell whether the crystal would distort. It lies at 12i cm⁻¹, and its kinetic energy is 97% Ba.", "ε∞ is 7.06. What follows is for the undistorted crystal, and leaves out any vibration that stays imaginary with the long wave's own field. By the others, 1/ε∞ − 1/ε₀, as a mean over directions, is 0.126. The longitudinal polar modes that screen most lie between 8 and 38 meV. One mean stands for them only roughly. Of all this, only ε∞ counts as a value.", "Electrons, at the zone-boundary point k = (0, 1, 0): the conductivity mass is 0.43, and α uses ⟨√m⟩² = 0.50. Summed over the polar modes, α is 2.30, and with a mean phonon of 23 meV the length √(ħ/2mω) is 18.3 Å. The polaron is bound by 54.6 meV, and its mass is 0.75. With the band's anisotropy, the coupling is taken to add to the polaron's mass as α = 2.68 would in a round band. By direction and band, the masses run from about 0.30 to 1.8 or more, so one mass stands for them only roughly. None of these numbers for the electrons counts as a value, since the crystal may distort.", "Holes, at the zone-boundary point k = (0, 1, 0): the conductivity mass is 0.52, and α uses ⟨√m⟩² = 0.60. Summed over the polar modes, α is 2.55, and with a mean phonon of 23 meV the length √(ħ/2mω) is 16.7 Å. The polaron is bound by 60.4 meV, and its mass is 0.95. With the band's anisotropy, the coupling is taken to add to the polaron's mass as α = 2.95 would in a round band. By direction and band, the masses run from about 0.28 to 1.8 or more, so one mass stands for them only roughly. None of these numbers for the holes counts as a value, since the crystal may distort.", "With so narrow a calculated gap, ε∞ and a light band's mass can be far off, and the polarons' values with them."]}, "run_times": {"this_property": ["r²SCAN+rVV10 finite-difference Γ-point phonons with their ground state, 2 runs (14 atoms): 1.8 min (75 k-points) and 3.4 min (200 k-points) on 16 vCPUs (AMD EPYC).", "r²SCAN DFPT permittivity and Born charges with their ground state (14 atoms, 75 k-points, 6×6×6 k-mesh for the density and further k-points of its own for the field's response): 89 s on 16 vCPUs (AMD EPYC).", "r²SCAN+rVV10 single point with band energies (14 atoms, 24 k-points, bands at 56 k-points): 11 s on 16 vCPUs (AMD EPYC).", "r²SCAN+rVV10 single point with band energies, 2 runs (14 atoms, 24 k-points, bands at 15 k-points): 15 to 19 s each on 4 vCPUs (AMD EPYC).", "Together these used 1.9 vCPU-hours."]}}